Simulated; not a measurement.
{"formula": "Ga2AlN3", "space_group": "Imm2", "property": "lattice thermal conductivity", "of": {"temperature_K": 300}, "method": {"name": "the phonons' Boltzmann equation with three-phonon, four-phonon and isotope scattering, and wave-like tunnelling between branches, on forces from r²SCAN", "program": "The DFT code, phono3py 4.13 and FourPhonon 1.3, with our own scripts for the force constants", "known_error": "In our test of r²SCAN near 300 K on 44 crystals that are bonded in three dimensions, it lay typically 13% above single crystals' measured values and 50% above polycrystals', and one in ten was off by a factor of 2."}, "notes": ["Ga and Al are ordered here on sites with like surroundings, over which a real sample may mix them at random. The conductivity is the ordered model's. Scattering by disorder is left out, so the disordered alloy's may be several times lower, above all where it mixes unlike masses.", "The conductivity is a mean over directions, for the perfect lattice as it is at 0 K, whether or not that survives to this temperature.", "The force constants were fitted to the forces in 244 randomly displaced supercells, with Born charges found by perturbation theory with r²SCAN.", "The strongest bonds set the cubic forces' share, which says little of a loosely held atom.", "The carriers' medians are weighted by the heat that each mode carries, and that of the free path needn't be the product of the other two. These medians follow whichever modes still carry the heat, so more scattering can raise them.", "Branches are counted from the lowest at each wavevector.", "The phonons' mesh has 2,210 wavevectors, and a listed mode's share of the heat is that of all its equivalent wavevectors together. The modes nearest Γ also stand for the longer waves that the mesh misses, so their shares, and those of the lowest frequencies, depend on the mesh.", "The grains' walls are taken to scatter every phonon. The values by axis within one grain have the bulk crystal's tunnelling.", "An element's sites are numbered in the order in which the structure lists them.", "Wavevectors q are in the reciprocal axes of the conventional cell. After ≡ comes the shortest equivalent one.", "The remaining notes are on the crystal's structure and ground state.", "The gap in r²SCAN is typically 20 to 30% too narrow, by our tests."], "structure": {"cell": {"a": 3.151, "b": 9.453, "c": 4.451}, "sites": [["Ga", "4d", 0, 0.3341, 0], ["Al", "2a", 0, 0, 0.0011], ["N", "2b", 0, 0.5, 0.7377], ["N", "4d", 0, 0.1627, 0.7565]], "relaxed_in": "r²SCAN", "starting_structure": "a calculated one from the Alexandria database"}, "values": {"conductivity_W_per_m_K": 130, "conductivity_by_axis_W_per_m_K": {"a": 150, "b": 110, "c": 120}, "isotopically_pure_conductivity_W_per_m_K": 140, "conductivity_in_100_nm_grains_W_per_m_K": 36, "conductivity_by_axis_within_one_100_nm_grain_W_per_m_K": {"a": 50, "b": 27, "c": 30}, "frequency_below_which_heat_is_carried_in_100_nm_grains_cm-1": {"50%": 152, "90%": 289}, "percent_of_heat_by_the_lowest_three_branches_in_100_nm_grains": 67, "lattice_thermal_diffusivity_mm2_per_s": 51, "isochoric_heat_capacity_MJ_per_m3_K": 2.5, "heat_carriers": {"median_free_path_nm": 380, "median_speed_km_per_s": 4.7, "median_lifetime_ps": 78, "percent_of_heat_capacity_that_carries_half_the_heat": 1.6}, "frequency_below_which_heat_is_carried_cm-1": {"50%": 109, "90%": 205}, "percent_of_heat_by_frequency_cm-1": {"0 to 50": 12, "50 to 100": 32, "100 to 150": 33, "150 to 200": 12, "200 to 250": 3, "250 to 300": 4, "over 300": 3}, "percent_of_heat_by_branch": {"1": 34, "2": 29, "3": 25, "4": 3, "5": 2, "6": 2, "7 to 18": 6}, "modes_that_carry_the_most_heat": [{"branch": 3, "at": "q = (1/17, 1/5, 1/13)", "equivalent_wavevectors": 8, "frequency_cm-1": 91, "speed_km_per_s": 8.0, "lifetime_ps": 140, "percent_of_heat": 2.3}, {"branch": 3, "at": "q = (0, 0, 1/13)", "equivalent_wavevectors": 2, "frequency_cm-1": 43, "speed_km_per_s": 7.4, "lifetime_ps": 520, "percent_of_heat": 2.1}, {"branch": 3, "at": "q = (0, 1/5, 0)", "equivalent_wavevectors": 2, "frequency_cm-1": 60, "speed_km_per_s": 8.4, "lifetime_ps": 280, "percent_of_heat": 1.9}, {"branch": 3, "at": "q = (1/17, 0, 0)", "equivalent_wavevectors": 2, "frequency_cm-1": 54, "speed_km_per_s": 8.4, "lifetime_ps": 320, "percent_of_heat": 1.8}, {"branch": 3, "at": "q = (1/17, 1/5, 0)", "equivalent_wavevectors": 4, "frequency_cm-1": 70, "speed_km_per_s": 7.4, "lifetime_ps": 230, "percent_of_heat": 1.8}, {"branch": 1, "at": "q = (1/17, 1/5, 0)", "equivalent_wavevectors": 4, "frequency_cm-1": 49, "speed_km_per_s": 5.2, "lifetime_ps": 350, "percent_of_heat": 1.4}, {"branch": 3, "at": "q = (0, 1/5, 1/13)", "equivalent_wavevectors": 4, "frequency_cm-1": 83, "speed_km_per_s": 8.8, "lifetime_ps": 120, "percent_of_heat": 1.3}, {"branch": 1, "at": "q = (1/17, 1/5, 1/13)", "equivalent_wavevectors": 8, "frequency_cm-1": 42, "speed_km_per_s": 4.6, "lifetime_ps": 240, "percent_of_heat": 1.3}], "heat_capacity_weighted_anharmonic_linewidth_percent_of_frequency": 0.33, "cubic_forces_at_classical_thermal_displacements_percent_of_harmonic": 13, "four_phonon_percent_of_heat_carrying_phonons_scattering": 2, "tunnelling_percent_of_conductivity": 0}, "ground_state": {"method": "r²SCAN", "program": "dft", "energy_above_hull_meV_per_atom": 13, "magnetic_order": "none"}, "notes_on_the_results": {"notes": ["The conductivity would be 3% higher without four-phonon scattering, and 1% lower in the relaxation-time approximation.", "Our own correction for the longest sound waves, which phono3py's mesh samples poorly, gives 10% of the conductivity.", "By the fitted force constants, the lowest optical mode at Γ is 180 cm⁻¹, moving the atoms mostly along a, with 92% of its kinetic energy on Ga; and the lowest mode of the waves that double the cell, at the zone-boundary point q = (0, 0, 1) ≡ (0, 1, 0), is 111 cm⁻¹, moving the atoms mostly along a, with 87% of its kinetic energy on Ga and 13% on N (13% on N2).", "A separate calculation of its harmonic spectrum, by frozen waves, found no imaginary mode at its own wavevectors."]}, "run_times": {"this_property": ["Drawing of randomly displaced supercells: 2 s on 4 vCPUs (AMD EPYC).", "r²SCAN single point, 246 runs: from 3 s (18 atoms, 12 k-points) to 14 s (30 atoms, 12 k-points) on 4 vCPUs, summing to 23 min.", "r²SCAN single point, 2 runs (30 atoms, 32 k-points): 6 s each on 16 vCPUs (Intel Xeon).", "r²SCAN DFPT permittivity and Born charges with their ground state (6 atoms, 240 k-points, further k-points of its own for the field's response): 14 s on 4 vCPUs (Intel Xeon 6975P-C).", "phono3py and FourPhonon, phonon Boltzmann transport with three-phonon scattering and randomly sampled four-phonon processes, after a fit of force constants to given forces (6 atoms, 2,210 three-phonon q-points): 8.9 min on 16 vCPUs (AMD EPYC).", "Together these used 4.0 vCPU-hours."]}}